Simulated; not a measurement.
{"formula": "K2EuWO4(PO4)", "space_group": "Ibca", "property": "Bader charges", "method": {"name": "r²SCAN, with Bader's analysis of the density", "program": "our DFT code", "known_error": "In our tests on over 100 crystals, our DFT code's and VASP's mean charges of an element differed by 0.01 e in the median, and by about 0.3 e at most, in perchlorates, where our DFT code's match a calculation with all the electrons."}, "notes": ["Sites are numbered by element in the order of the structure's list, and are given only where an element's atoms differ by 0.05 e or more.", "A Bader charge is not an oxidation state: in a salt it's usually smaller, and in an alloy it also counts how the atoms share the space.", "Our own script averages the atoms' charges, and gives any maximum of the density on a bond between two like atoms of a non-metal or metalloid to those atoms.", "The values leave out spin–orbit coupling.", "The remaining notes are on the crystal's structure and ground state.", "r²SCAN puts Eu's filled 4f levels too high, which narrows the gap of a compound of divalent Eu or closes it, and its volume can be 5% too small. It also binds trivalent Eu too weakly, by about 0.6 eV for each Eu atom beyond its usual error, in our test against measurement.", "Beside the open 4f shell of trivalent Ce, Eu or Yb, the gap in r²SCAN usually opens at the 4f levels, and was 4 to 8 times too narrow in our tests on five oxides.", "r²SCAN can choose the wrong magnetic order, or give one to a crystal that really has none."], "caution": "The crystal's structure or ground state is in some doubt; see the notes after the results.", "structure": {"cell": {"a": 7.006, "b": 12.322, "c": 19.738}, "sites": [["K", "16f", 0.0341, 0.0775, 0.1562], ["Eu", "8d", 0.25, 0.3279, 0], ["W", "8e", 0, 0.25, 0.3322], ["P", "8d", 0.25, 0.0731, 0], ["O", "16f", 0.065, 0.1371, 0.7819], ["O", "16f", 0.0807, 0.1517, 0.0117], ["O", "16f", 0.2025, 0.215, 0.3835], ["O", "16f", 0.2204, 0.0011, 0.5613]], "relaxed_in": "r²SCAN", "starting_structure": "a measured one from the Crystallography Open Database"}, "values": {"mean_charges_e": {"K": 0.89, "Eu": 2.2, "W": 2.92, "P": 3.87, "O": -1.35}, "charges_of_unlike_sites_e": {"O1": -1.13, "O2": -1.54, "O3": -1.17, "O4": -1.55}, "mean_basin_volumes_Å3": {"K": 20.7, "Eu": 14.4, "W": 12.0, "P": 2.8, "O": 17.5}}, "ground_state": {"method": "r²SCAN", "program": "our DFT code", "energy_above_hull_meV_per_atom": 0, "magnetic_order": "ferromagnetic", "kind_of_order_is_decided_in_this_method": false}, "notes_on_the_results": {"notes": ["The remaining notes are on the crystal's structure and ground state.", "Its Eu has a moment of about 6 μB, which marks it as trivalent, or nearly so. The real trivalent ion has no moment in its ground state, since its orbital moment, which is left out here, cancels its spin. r²SCAN also puts its one empty majority-spin 4f level at or just above the Fermi level, which closes any real gap or makes it far too narrow.", "The magnetic order is undecided, since the lowest states are too close to rank with confidence."]}, "run_times": {"this_property": ["Our DFT code, r²SCAN single point with Bader charges (52 atoms, 48 k-points, spin-polarised): 3.9 min on 16 vCPUs (AMD EPYC)."]}}